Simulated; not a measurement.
{"formula": "SrReF6", "space_group": "Fm-3m", "property": "relaxed structure and formation energy", "method": {"name": "r²SCAN", "program": "dft", "known_error": "On oxides and halides in our tests, it missed measured formation enthalpies by 0.07 eV per atom and volumes by 1% on average. Its competing phases and elements may have used any of our builds. Put on one zero, their energies agreed within 0.13 meV per atom in nine of ten, but about one magnetic run in fifty ended in another state."}, "notes": ["A learned potential took the relaxation's first steps, and DFT finished it. No distortion of lower symmetry was looked for, except any that an order of spins or orbitals brings, so the crystal may be unstable against one.", "The values with spin–orbit coupling rest on a further run, with no atom moved and the spins started along c. All the others leave it out.", "The hull is built from a list of measured and predicted phases of these elements, in the same method. Most of those were relaxed by a learned potential and then loosely by DFT, which in a few left the potential's cell as it was.", "In our tests the cohesive energies of 22 transition metals missed by 0.4 eV per atom on average, and a compound carries its elements' errors in proportion.", "The formation energy is relative to fcc Sr (ferromagnetic in r²SCAN, unlike the real metal; the moments lower that metal by about 8 meV per Sr atom), hcp Re and F₂ molecules.", "Its gap is called direct or indirect in the zone of the magnetic cell, which is twice as large as the crystal's primitive cell and folds its bands.", "With spin–orbit coupling a gap in r²SCAN is usually too narrow, so it needn't be nearer the real one than the gap without.", "The magnetic orders were compared without spin–orbit coupling, which is strong on Re, and can change which is lowest.", "r²SCAN can choose the wrong magnetic order, or give one to a crystal that really has none."], "caution": "Some of these results are doubtful; see the notes after them.", "structure": {"cell": {"a": 8.728}, "sites": [["Sr", "4a", 0, 0, 0], ["Re", "4b", 0.5, 0.5, 0.5], ["F", "24e", 0.2757, 0, 0]], "relaxed_in": "r²SCAN", "before_relaxation": {"source": "a calculated one, made by putting other elements into a structure from the Materials Project or the Crystallography Open Database and relaxing it with the learned potential PET-OMat", "space_group": "Fm-3m", "cell": {"a": 8.822}, "sites": [["Sr", "4a", 0, 0, 0], ["Re", "4b", 0.5, 0.5, 0.5], ["F", "24e", 0.2754, 0, 0]]}}, "values": {"formation_energy_eV_per_atom": -3.057, "energy_above_hull_meV_per_atom": 0, "cohesive_energy_eV_per_atom": 4.88, "band_gap_eV": 2.62, "gap_is_direct": false, "least_direct_gap_eV": 2.71, "density_g_per_cm3": 3.87, "volume_Å3_per_atom": 20.78, "magnetic_order": "antiferromagnetic", "kind_of_order_is_decided_in_this_method": true, "net_moment_μB_per_formula_unit": 0.0, "formation_energy_with_spin_orbit_eV_per_atom": -3.049, "band_gap_with_spin_orbit_eV": 2.34, "dimensions_of_bonding": 3, "is_polar": false, "nearest_neighbours_Å": {"Re–F": 1.96, "Sr–F": 2.41}, "neighbours": {"Sr": "6 F at 2.41 Å [SrF₆ octahedron]", "Re": "6 F at 1.96 Å [ReF₆ octahedron]", "F": "1 Re at 1.96 Å and 1 Sr at 2.41 Å"}, "lowest_mixture_of_other_formulas": [{"formula": "ReF4", "space_group": "P-1", "share_of_atoms": 0.625, "formation_energy_eV_per_atom": -2.279, "structure_is_from": "our own calculations"}, {"formula": "SrF2", "space_group": "Fm-3m", "share_of_atoms": 0.375, "formation_energy_eV_per_atom": -4.24, "structure_is_from": "the Materials Project"}], "energy_above_that_mixture_meV_per_atom": -43}, "notes_on_the_results": {"notes": ["Through its 6 F, Sr shares corners with 6 Re. Through its 6 F, Re shares corners with 6 Sr.", "Another structure of this formula, one from Alexandria in space group R-3, lies 1 meV per atom below the crystal, which counts as a tie, and its volume is about 14% smaller.", "Without a U, the gap in r²SCAN of a compound with moments on an open d shell can be several times too narrow."]}, "run_times": {"relaxation_and_ground_state": ["r²SCAN single point, 7 runs: from 5 s (8 atoms, 4×4×4 k-mesh, light settings) to 24 s (16 atoms, 108 k-points, spin-polarised) on 4 vCPUs (Intel Xeon), summing to 88 s.", "r²SCAN relaxation (8 atoms, 4×4×4 k-mesh, spin-polarised, 5 steps): 18 s on 4 vCPUs (Intel Xeon).", "r²SCAN single point with band energies, 2 runs (16 atoms, 108 k-points, spin-polarised): 12 s (bands at 16 k-points) and 30 s (bands at 43 k-points) on 16 vCPUs (Intel Xeon).", "r²SCAN single point with band energies (16 atoms, 36 k-points, bands at 12 k-points, spin-polarised): 36 s on 4 vCPUs (Intel Xeon).", "r²SCAN+SOC single point with band energies, 2 runs (16 atoms, 36 k-points): 10 s (bands at 12 k-points) and 29 s (with a search for the band edges over many further k-points) on 16 vCPUs.", "Together these used 31 vCPU-minutes."]}}